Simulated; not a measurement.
{"formula": "La2Zn4AlGe3", "space_group": "P-4m2", "property": "orbital make-up of the electronic states", "method": {"name": "r²SCAN, with Löwdin's projections of the states", "program": "our DFT code", "known_error": "In our tests on 61 crystals, our DFT code and VASP agreed within 0.05 eV on a centre and 1 point on a share nine times in ten, but another choice of orbitals often changes a share by 10 to 60% of itself, and typically moves a centre by 0.1 eV, or by 0.3 for an early metal's d and 0.7 for a metal's p."}, "notes": ["Our DFT code projects the states on free atoms' orbitals, made orthogonal by Löwdin's method, and our own script averages over energy, so counts and shares are approximate.", "A shell's centre is the mean energy of the middle 80% of its filled states, over all its element's atoms, and its marks are the means around their 10% and 90% points. Its count includes its share of the bonds, so a formally empty shell has one too.", "In our tests against measurement (in arXiv:1505.05245 and arXiv:2007.11150), r²SCAN put the d states of Zn and Cd 1.6 to 3.2 eV too high.", "Densities of states are of both spins, and are converged to about 5%, except beside narrow peaks and in dips. Those at the Fermi level are averaged over about 0.1 eV, so beside a steep edge they take in its tail.", "The rest of the states lies in shells that aren't named, such as most elements' outer s, or in no orbital, as between the atoms. Most metals' empty p shells aren't projected on, so their neighbours' counts and shares take in part of that weight.", "The d shell of La is wide enough to take in part of the neighbours' states, so its weight in the filled states and at the Fermi level can be too high.", "The f shell of La is empty in the free atom, so its count is mixed in from other states, and its weight in the filled states and at the Fermi level depends much on the projection."], "values": {"filled_shells": {"La 5d": {"electrons_per_atom": 2.4, "centre_eV": -3.14, "lower_mark_eV": -8.4, "upper_mark_eV": -0.8}, "La 4f": {"electrons_per_atom": 0.2, "centre_eV": -1.79, "lower_mark_eV": -5.5, "upper_mark_eV": -0.2}, "Zn 3d": {"electrons_per_atom": 9.9, "centre_eV": -8.23, "lower_mark_eV": -8.5, "upper_mark_eV": -7.9}, "Al 3p": {"electrons_per_atom": 2.5, "centre_eV": -3.43, "lower_mark_eV": -9.0, "upper_mark_eV": -0.8}, "Ge 4s": {"electrons_per_atom": 1.5, "centre_eV": -9.27, "lower_mark_eV": -10.9, "upper_mark_eV": -4.1}, "Ge 4p": {"electrons_per_atom": 3.5, "centre_eV": -3.52, "lower_mark_eV": -7.0, "upper_mark_eV": -1.4}}, "states_at_the_fermi_level_per_eV_per_atom": 0.25, "mean_states_per_eV_per_atom_in_ranges_from_the_fermi_level": {"−1.5 to 0 eV": 0.24, "−0.3 to 0 eV": 0.27, "0 to 0.3 eV": 0.38, "0 to 1.5 eV": 0.71}, "shares_at_the_fermi_level_percent": {"La 5d": 39, "Ge 4p": 15, "Al 3p": 11, "La 4f": 8, "Ge 4s": 6, "Zn 3d": 1, "the rest": 21}, "states_at_the_fermi_level_per_eV_per_atom_of_its_element": {"La 5d": 0.49, "La 4f": 0.11, "Zn 3d": 0.008, "Al 3p": 0.27, "Ge 4s": 0.047, "Ge 4p": 0.12}}, "structure": {"cell": {"a": 4.346, "c": 10.43}, "sites": [["La", "2g", 0, 0.5, 0.2507], ["Zn", "1a", 0, 0, 0], ["Zn", "1b", 0.5, 0.5, 0], ["Zn", "2g", 0, 0.5, 0.6308], ["Al", "1c", 0.5, 0.5, 0.5], ["Ge", "1d", 0, 0, 0.5], ["Ge", "2g", 0, 0.5, 0.8666]], "relaxed_in": "r²SCAN", "starting_structure": "a calculated one from the Alexandria database"}, "ground_state": {"method": "r²SCAN", "program": "our DFT code", "energy_above_hull_meV_per_atom": 36, "magnetic_order": "none"}, "notes_on_the_results": {"notes": ["Energies are from the Fermi level, and states are counted down to −12 eV, or −17 for La 5d, Zn 3d, Al 3p, Ge 4s and Ge 4p. A shell may have gaps between its marks, so its centre is a mean and needn't be a level. Weight in a distant band can pull a mark far out, and the centre too.", "Within 1.5 eV of the Fermi level the density of states, per eV and atom and averaged over about 0.1 eV, is highest (1.88) at the upper end of that range. Within 1.5 eV of the Fermi level it is lowest (0.075) at −0.50 eV."]}, "run_times": {"this_property": ["Our DFT code, r²SCAN single point with density of states (10 atoms, 256 k-points, 1,575-point k-mesh for the density of states): 37 s on 16 vCPUs (AMD EPYC)."]}}